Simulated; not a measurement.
{"formula": "Na3BaYb2BiSb2", "space_group": "Amm2", "property": "orbital make-up of the electronic states", "method": {"name": "r²SCAN+rVV10, with Löwdin's projections of the states", "program": "our DFT code", "known_error": "In our tests on 61 crystals, our DFT code and VASP agreed within 0.05 eV on a centre and 1 point on a share nine times in ten, but another choice of orbitals often changes a share by 10 to 60% of itself, and typically moves a centre by 0.1 eV, or by 0.3 for an early metal's d and 0.7 for a metal's p."}, "notes": ["Our DFT code projects the states on free atoms' orbitals, made orthogonal by Löwdin's method, and our own script averages over energy, so counts and shares are approximate.", "A shell's centre is the mean energy of the middle 80% of its filled states, over all its element's atoms, and its marks are the means around their 10% and 90% points. Its count includes its share of the bonds, so a formally empty shell has one too.", "Densities of states are of both spins, and are converged to about 5%, except beside narrow peaks and in dips. Those at the Fermi level are averaged over about 0.1 eV, so beside a steep edge they take in its tail.", "Most metals' empty p shells aren't projected on, so their neighbours' counts and shares take in part of that weight.", "The empty d shell of Ba is projected on for the shares, and not for the counts.", "The d shells of Ba and Yb are wide enough to take in part of the neighbours' states, so their weight in the filled states and at the Fermi level can be too high.", "The remaining notes are on the crystal's structure and ground state.", "r²SCAN binds trivalent Yb too weakly, by about 0.6 eV for each Yb atom beyond its usual error, and divalent YbCl₂ by 0.4, in our tests against measurement."], "caution": "Some of these results are doubtful; see the notes after them.", "structure": {"cell": {"a": 4.807, "b": 14.34, "c": 7.918}, "sites": [["Na", "2a", 0, 0, 0], ["Na", "4d", 0, 0.1208, 0.3697], ["Ba", "2b", 0.5, 0, 0.6818], ["Yb", "4e", 0.5, 0.2093, 0.0452], ["Bi", "2b", 0.5, 0, 0.2302], ["Sb", "4d", 0, 0.177, 0.7553]], "relaxed_in": "r²SCAN+rVV10", "starting_structure": "a calculated one from the Open Quantum Materials Database"}, "values": {"filled_shells": {"Ba 5p": {"electrons_per_atom": 6.0, "centre_eV": -14.53, "lower_mark_eV": -14.6, "upper_mark_eV": -14.3}, "Yb 5d": {"electrons_per_atom": 1.5, "centre_eV": null, "lower_mark_eV": null, "upper_mark_eV": -1.4}, "Yb 4f": {"electrons_per_atom": 13.9, "centre_eV": -0.1, "lower_mark_eV": -0.1, "upper_mark_eV": -0.1}, "Bi 6s": {"electrons_per_atom": 1.7, "centre_eV": -10.9, "lower_mark_eV": -11.0, "upper_mark_eV": -10.3}, "Bi 6p": {"electrons_per_atom": 4.5, "centre_eV": -2.29, "lower_mark_eV": -3.5, "upper_mark_eV": -1.4}, "Sb 5s": {"electrons_per_atom": 1.5, "centre_eV": -9.23, "lower_mark_eV": -9.5, "upper_mark_eV": -8.5}, "Sb 5p": {"electrons_per_atom": 4.3, "centre_eV": -2.36, "lower_mark_eV": -3.6, "upper_mark_eV": -1.5}}, "states_at_the_fermi_level_per_eV_per_atom": 0.26, "mean_states_per_eV_per_atom_in_ranges_from_the_fermi_level": {"−1.5 to 0 eV": 2.17, "−0.3 to 0 eV": 10.37, "0 to 0.3 eV": 0.047, "0 to 1.5 eV": 0.48}, "shares_at_the_fermi_level_percent": {"Yb 4f": 98}, "states_at_the_fermi_level_per_eV_per_atom_of_its_element": {"Ba 5d": 0.008, "Yb 5d": 0.005, "Yb 4f": 1.14, "Bi 6s": 0.0, "Bi 6p": 0.003, "Sb 5s": 0.0, "Sb 5p": 0.004}}, "ground_state": {"method": "r²SCAN+rVV10", "program": "our DFT code", "energy_above_hull_meV_per_atom": 56, "magnetic_order": "none"}, "notes_on_the_results": {"notes": ["Part of Yb 5d lies far down, among the s bands, which pull its lower mark down to −9.7 eV, and can pull its centre too, which comes out at −3.62 eV, so neither is given as a value.", "Energies are from the Fermi level, and states are counted down to −12 eV, or −17 for Ba 5p, Yb 5d, Bi 6s, Bi 6p, Sb 5s and Sb 5p. A shell may have gaps between its marks, so its centre is a mean and needn't be a level. Weight in a distant band can pull a mark far out, and the centre too.", "Averaged over about 0.1 eV, the curve that gives the ranges' means has 6.799 at its own Fermi level, so the figures at the Fermi level depend much on how the states are smeared and sampled.", "Within 1.5 eV of the Fermi level the density of states, per eV and atom and averaged over about 0.1 eV, is highest (16.28) at −0.10 eV. It stays above half of that from −0.18 to −0.03 eV. Unaveraged, it is under 0.002, as in a gap or a very light band, from about −1.06 to −0.21 eV.", "These states are calculated without spin–orbit coupling, which would split Ba 5p, Bi 6p, Sb 5p and Yb 4f.", "The remaining notes are on the crystal's structure and ground state.", "r²SCAN puts ytterbium's filled 4f states too high, which often closes a gap. In that functional the crystal's electrons nearly fill whole bands, so the real one may well be a semiconductor.", "Spin–orbit coupling takes the ground state's density of states at the Fermi level from 0.26 to 1.71 per eV per atom. So large a change may come from a sharp peak, and is then unreliable."]}, "run_times": {"this_property": ["Our DFT code, r²SCAN+rVV10 single point with density of states, 2 runs (9 atoms, 200 k-points, 1,400-point k-mesh for the density of states): 1.9 to 2.1 min each on 16 vCPUs (Intel Xeon).", "Of these, the runs added for the analysis of the shells (methods run: r²SCAN+rVV10) used 34 vCPU-minutes.", "Of these, the runs added for the analysis of the Fermi level (methods run: r²SCAN+rVV10) used 31 vCPU-minutes.", "A calculation may also rest on runs that weren't added for it."]}}